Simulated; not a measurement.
{"formula": "CdZnS2", "space_group": "P-4m2", "property": "point defect", "of": {"defect": "F on S's site"}, "method": {"name": "r²SCAN supercell at one k-point, searched from several starting structures in PBEsol, corrected for its size, and set against HSE06's band edges", "program": "VASP 6.6.1, with our DFT code for the band edges and the permittivity, and pydefect 0.10.1 for the correction", "known_error": "Twenty donors' levels were 0.15 eV from measured ones on average, but the seven deeper than 0.1 eV were 0.4 off and the worst 1.4; formation energies were 0.5 eV off for Schottky and Frenkel pairs, nearly all in halides, and a like calculation of neutral oxygen vacancies was 0.8 eV off."}, "notes": ["Charges from +1 to −1 were calculated, in a supercell of 48 atoms whose images lie 10.5 Å apart. There, at one k-point, VASP relaxed nine defect structures with PBEsol, and then, with r²SCAN, the best at each charge that the defect held. A relaxation stops, often at its first step in the second functional, once it is predicted to gain under 4 meV more in the first or 8 meV in the second, and that gain is counted. One that runs out of steps may have up to 50 meV left. The size correction (after Kumagai and Oba) uses a static permittivity of 8.8 to 9.1 by axis.", "The remaining notes are on the crystal's structure and ground state.", "The gap in r²SCAN is typically 20 to 30% too narrow, by our tests."], "caution": "Some of these results are doubtful; see the notes after them.", "structure": {"cell": {"a": 3.953, "c": 5.709}, "sites": [["Cd", "1a", 0, 0, 0], ["Zn", "1c", 0.5, 0.5, 0.5], ["S", "2g", 0, 0.5, 0.276]], "relaxed_in": "r²SCAN", "starting_structure": "a calculated one from the Materials Project"}, "values": {"host_band_gap_eV": 2.54, "stable_charges": null, "transition_levels": [{"charges": "+1/0", "above_valence_band_eV": null, "below_conduction_band_eV": null}, {"charges": "0/-1", "above_valence_band_eV": null, "below_conduction_band_eV": null}], "formation_energy_with_fermi_level_at_valence_band_top_eV": {"+1": -0.5, "0": null, "-1": 3.37}, "formation_energy_with_fermi_level_in_mid_gap_eV": null, "growth_for_these_energies": {"favours_the_defect": "most", "chemical_potentials_from_elements_at_0_K_eV": {"F": -3.74, "S": -1.62}, "in_equilibrium_with": ["the phases into which the crystal would decompose, in its place", "elemental Cd", "solid ZnS from the Materials Project", "solid CdF₂ from the Materials Project"]}, "unpaired_electrons": {"+1": 0, "0": 1, "-1": 0}}, "ground_state": {"method": "r²SCAN", "program": "our DFT code", "energy_above_hull_meV_per_atom": 20, "magnetic_order": "none"}, "notes_on_the_results": {"notes": ["Aligned by the mean electrostatic potential, HSE06's valence-band top lies 0.42 eV below r²SCAN's, and its conduction-band bottom 0.19 eV above r²SCAN's, whose gap is 1.93 eV with the supercell's settings. Unless it is said below, a deep level stays put while those edges move, so its depth changes by that edge's shift.", "The charges' crossing (+1/−1) lies 1.94 eV above the valence-band top.", "At a charge of +1, it has 2 Zn at 2.19 Å and 1 Cd at 2.84 Å, where S had 2 Zn at 2.35 Å and 2 Cd at 2.53 Å. At a charge of −1, it has 2 Zn at 2.01 Å, where S had 2 Zn at 2.35 Å and 2 Cd at 2.53 Å, and lies 1.2 Å off the site. At a charge of 0 the defect has the localised electron. It is shared by two Cd, which close from 4.26 to 3.13 Å and hold 21% of its orbital each.", "These energies put the crystal 20 meV per atom above its competing phases, which is within the functional's error, so the chemical potentials are those at which those phases coexist.", "The following capture's numbers are only for information, and aren't settled, since the energy of one of its two charges isn't. At a charge of 0 the defect can capture a hole from the valence-band top, which frees 1.85 eV. The atoms then move, by 9.5 amu^½ Å in mass-weighted distance, and give 1.05 eV to phonons, so the emission peaks at 0.79 eV. Of that relaxation, 0.15 eV is the correction for the cell's size, mostly for the ions' polarisation beyond it. The motion and its forces are only those within the cell. By the forces that set off that motion, the phonons' mean energy is 19 meV, and so the Huang–Rhys factor is 55. That makes the band 0.33 eV wide at half its height in the cold, and 0.56 eV at 300 K. The two states' parabolas cross 0.15 eV up, which is the classical barrier to capture without light. Any error in HSE06's gap passes into these energies.", "At a charge of 0 the electron is loosely trapped. In our tests such ones came out up to 1.1 eV deeper than in HSE06, so that charge's energy and levels aren't settled. That charge may be the lowest in mid-gap, so the energy there isn't settled.", "These numbers aren't settled, and are only for information. The charges that came out stable are +1, 0 and −1. With the Fermi level at the valence-band top, the formation energy came out at 1.34 eV at a charge of 0. A localised carrier's energy is from an orbital of the distorted cell without it, and moves with its band edge from r²SCAN to HSE06. Counted from the valence-band top, the runs put the level (+1/0) at 1.85 eV and the level (0/−1) at 2.03 eV. In mid-gap the formation energy came out at 0.77 eV.", "F₂ is taken as no richer than at 1000 K and 1 bar, and all else is at 0 K. With the Fermi level less than 0.50 eV above the valence-band top its energy is below zero, so it would form until it had pushed the Fermi level back.", "Only the nearest neighbours are listed, so longer bonds may be left out. HSE06 often makes so wide a gap too narrow, by a few tenths of an eV or, in the widest, by over 2 eV, so levels may lie further from one edge or both than is given, and one just inside the true gap may be missed. The edges' error also passes into the formation energies of charged states, and of those with a shallow or localised carrier.", "The remaining notes are on the crystal's structure and ground state.", "Another structure of this formula, one built by analogy in space group I-42d, lies 12 meV per atom below the crystal."]}, "run_times": {"this_property": ["Our DFT code, r²SCAN single point (4 atoms, 96 k-points): 2 s on 4 vCPUs (Intel Xeon).", "Our DFT code, HSE06 single point (4 atoms, 108 k-points): 6 s on 16 vCPUs (Intel Xeon).", "Our DFT code, r²SCAN single point with band energies (4 atoms, 216 k-points, bands at 4 k-points): 4 s on 4 vCPUs (Intel Xeon).", "Our DFT code, r²SCAN DFPT Γ-point phonons, permittivity and Born charges with their ground state (4 atoms, 150 k-points, 600-point k-mesh for the field's response in a reduced basis): 1.7 min on 4 vCPUs (Intel Xeon).", "pydefect, finite-size charge corrections, 13 runs: 2 to 4 s each on 4 vCPUs, summing to 37 s.", "Its runs, timed or not, include those on the perfect crystal, and any on an element, but not those behind its hull of competing phases."]}}